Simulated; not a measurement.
{"formula": "Fe2RuGe", "space_group": "F-43m", "property": "band gap", "method": {"name": "HSE06, without phonons or spin–orbit coupling", "program": "dft", "known_error": "In our tests HSE06 closed several narrow gaps, of up to 0.3 eV, and an optical one of 0.75 eV. A zero can also be false where the real crystal has a lower symmetry."}, "notes": ["The remaining notes are on the crystal's structure and ground state.", "r²SCAN puts the magnetic metals Cr, Fe and Co too low in energy beside many of their compounds, so one that has been made can seem unstable, most of all where that element is among its competing phases.", "r²SCAN can give a metal moments that are too large, or that the real one lacks, and can choose the wrong order."], "structure": {"cell": {"a": 5.866}, "sites": [["Fe", "4a", 0, 0, 0], ["Fe", "4c", 0.25, 0.25, 0.25], ["Ru", "4b", 0.5, 0.5, 0.5], ["Ge", "4d", 0.75, 0.75, 0.75]], "relaxed_in": "r²SCAN", "starting_structure": "a calculated one from the Open Quantum Materials Database"}, "values": {"band_gap_eV": 0.0}, "ground_state": {"method": "r²SCAN", "program": "dft", "energy_above_hull_meV_per_atom": 57, "band_gap_eV": 0.0, "magnetic_order": "ferromagnetic"}, "notes_on_the_results": {"notes": ["Neither spin has a gap at the Fermi level in HSE06."]}, "run_times": {"this_property": ["HSE06 single point with band energies (4 atoms, 7×7×7 k-mesh, bands at 3 k-points, spin-polarised): 68 s on 16 vCPUs (AMD EPYC).", "HSE06 single point (4 atoms, 7×7×7 k-mesh, spin-polarised): 27 s on 16 vCPUs (AMD EPYC).", "Together these used 25 vCPU-minutes."]}}